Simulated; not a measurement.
{"formula": "Pb2RhF7", "space_group": "P2_1/c", "property": "band gap", "method": {"name": "HSE06, without phonons or spin–orbit coupling, but for the values that name the coupling", "program": "dft", "known_error": "In our tests on 13 compounds of Ru, Rh or Os without moments, to which it gave under 2.3 eV, HSE06's gap was always wider than the measured one, by 0.35 eV on average."}, "notes": ["If this gap lies between the filled and the empty d levels of Rh, excitations within that shell can absorb light far below it.", "The change that spin–orbit coupling makes to the gap is from HSE06 made self-consistent with it.", "HSE06's band edges weren't searched for again with the coupling, so its gap with that may really be narrower.", "In our tests on five halides of Tl or Pb, HSE06's gap with the coupling was 0.4 to 1.0 eV narrower than the measured one.", "Coordinates of k are in the reciprocal axes of the conventional cell."], "caution": "The crystal's structure or ground state is in some doubt; see the notes after the results.", "structure": {"cell": {"a": 5.58, "b": 11.933, "c": 8.768, "beta": 90.79}, "sites": [["Pb", "4e", 0.2164, 0.2074, 0.05], ["Pb", "4e", 0.2335, 0.5544, 0.1527], ["Rh", "4e", 0.3048, 0.6319, 0.6811], ["F", "4e", 0.0064, 0.7218, 0.7184], ["F", "4e", 0.1059, 0.1045, 0.5079], ["F", "4e", 0.116, 0.0093, 0.1815], ["F", "4e", 0.2137, 0.6647, 0.4664], ["F", "4e", 0.3996, 0.0531, 0.8734], ["F", "4e", 0.4139, 0.5992, 0.8939], ["F", "4e", 0.49, 0.2313, 0.3165]], "relaxed_in": "r²SCAN", "starting_structure": "a measured one from the Crystallography Open Database"}, "values": {"band_gap_eV": 3.91, "gap_type": "direct", "valence_top_at": "zone-boundary point k = (0.5, 0, 0)", "conduction_bottom_at": "zone-boundary point k = (0.5, 0, 0)", "least_direct_gap_eV": 3.91, "band_gap_with_spin_orbit_eV": 3.79, "least_direct_gap_with_spin_orbit_eV": 3.79}, "ground_state": {"method": "r²SCAN", "program": "dft", "energy_above_hull_meV_per_atom": 0, "band_gap_eV": 2.29, "band_gap_with_spin_orbit_eV": 2.18, "magnetic_order": "none"}, "notes_on_the_results": {"notes": ["The remaining notes are on the crystal's structure and ground state.", "The ground state's band edges weren't searched for again with spin–orbit coupling, so its gap with that may be too wide."]}, "run_times": {"this_property": ["HSE06 single point with band energies (40 atoms, 16 k-points, bands at 5 k-points): 46 s on 32 vCPUs (AMD EPYC).", "HSE06 single point (40 atoms, 8 k-points): 27 s on 16 vCPUs (AMD EPYC).", "HSE06+SOC single point (40 atoms, 8 k-points): 1.7 min on 32 vCPUs (AMD EPYC).", "Together these used 86 vCPU-minutes."]}}